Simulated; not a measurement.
{"formula": "Na2NbO2(AsO4)", "space_group": "C2/c", "property": "orbital make-up of the electronic states", "method": {"name": "r²SCAN, with Löwdin's projections of the states", "program": "our DFT code", "known_error": "In our tests on 61 crystals, our DFT code and VASP agreed within 0.05 eV on a centre and 1 point on a share nine times in ten, but another choice of orbitals often changes a share by 10 to 60% of itself, and typically moves a centre by 0.1 eV, or by 0.3 for an early metal's d and 0.7 for a metal's p."}, "notes": ["Our DFT code projects the states on free atoms' orbitals, made orthogonal by Löwdin's method, and our own script averages over energy, so counts and shares are approximate.", "A shell's centre is the mean energy of the middle 80% of its filled states, over all its element's atoms, and its marks are the means around their 10% and 90% points. Its count includes its share of the bonds, so a formally empty shell has one too.", "What a shell has below the lowest energy that is counted, as in the 2s bands of N, O and F, is left out, so its count can be short.", "Energies are from the valence-band top, and states are counted down to −12 eV, or −17 for As 4s. A shell may have gaps between its marks, so its centre is a mean and needn't be a level. Weight in a distant band can pull a mark far out, and the centre too.", "The shares of the highest filled and the lowest empty state are means over any states that are degenerate with them. Those within 0.3 eV can differ, since a flatter band nearby can outweigh that state.", "The rest of the states lies in shells that aren't named, such as most elements' outer s, or in no orbital, as between the atoms. Most metals' empty p shells aren't projected on, so their neighbours' counts and shares take in part of that weight.", "The remaining notes are on the crystal's structure and ground state.", "In a wide-gap oxide of Ti, V, Nb, Ta, Mo or W, the gap in r²SCAN is typically 0 to 15% below the measured edge of absorption, by our tests."], "values": {"filled_shells": {"Nb 4d": {"electrons_per_atom": 2.6, "centre_eV": -3.21, "lower_mark_eV": -5.2, "upper_mark_eV": -1.5}, "As 4s": {"electrons_per_atom": 0.5, "centre_eV": -8.15, "lower_mark_eV": -8.3, "upper_mark_eV": -7.0}, "As 4p": {"electrons_per_atom": 1.2, "centre_eV": -4.41, "lower_mark_eV": -5.3, "upper_mark_eV": -2.1}, "O 2p": {"electrons_per_atom": 5.0, "centre_eV": -1.95, "lower_mark_eV": -4.9, "upper_mark_eV": -0.4}}, "shares_within_0.3_eV_of_the_valence_band_top_percent": {"O 2p": 98, "Nb 4d": 1, "the rest": 2}, "shares_within_0.3_eV_of_the_conduction_band_bottom_percent": {"Nb 4d": 78, "O 2p": 16, "As 4s": 1, "As 4p": 1, "the rest": 4}, "shares_of_the_highest_filled_state_percent": {"O 2p": 98, "the rest": 1}, "shares_of_the_lowest_empty_state_percent": {"Nb 4d": 80, "O 2p": 14, "As 4s": 2, "As 4p": 1, "the rest": 3}}, "structure": {"cell": {"a": 14.528, "b": 10.821, "c": 7.299, "beta": 108.58}, "sites": [["Na", "4e", 0, 0.0068, 0.25], ["Na", "4e", 0, 0.456, 0.25], ["Na", "8f", 0.1414, 0.2107, 0.0614], ["Nb", "8f", 0.2104, 0.4989, 0.6124], ["As", "8f", 0.1281, 0.1887, 0.5472], ["O", "8f", 0.0167, 0.1426, 0.5283], ["O", "8f", 0.0991, 0.419, 0.0578], ["O", "8f", 0.1324, 0.3433, 0.5048], ["O", "8f", 0.1615, 0.1188, 0.3706], ["O", "8f", 0.2039, 0.1581, 0.7756], ["O", "8f", 0.2392, 0.4496, 0.8743]], "relaxed_in": "r²SCAN", "starting_structure": "a measured one from the Crystallography Open Database"}, "ground_state": {"method": "r²SCAN", "program": "our DFT code", "energy_above_hull_meV_per_atom": 0, "magnetic_order": "none"}, "run_times": {"this_property": ["Our DFT code, r²SCAN single point with density of states (40 atoms, 36 k-points, 392-point k-mesh for the density of states): 68 s on 16 vCPUs (AMD EPYC)."]}}